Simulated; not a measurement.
{"formula": "AgMg2InS4", "space_group": "I-42m", "property": "point defect", "of": {"defect": "S vacancy"}, "method": {"name": "r²SCAN supercell at one k-point, searched from several starting structures in PBEsol, corrected for its size, and set against HSE06's band edges", "program": "VASP 6.6.1, with our DFT code for the band edges and the permittivity, and pydefect 0.10.1 for the correction", "known_error": "Seven anion vacancies' levels were 0.6 eV from measured ones on average; formation energies were 0.5 eV off for Schottky and Frenkel pairs, nearly all in halides, and a like calculation of neutral oxygen vacancies was 0.8 eV off."}, "notes": ["Charges from +2 to 0 were calculated, in a supercell of 48 atoms whose images lie 10.8 Å apart. There, at one mean-value k-point, away from Γ, VASP relaxed seven defect structures with PBEsol, and then, with r²SCAN, the best at each charge that the defect held. A relaxation stops, often at its first step in the second functional, once it is predicted to gain under 4 meV more in the first or 8 meV in the second, and that gain is counted. One that runs out of steps may have up to 50 meV left. The size correction (after Kumagai and Oba) uses a static permittivity of 7.4 to 7.6 by axis.", "The remaining notes are on the crystal's structure and ground state.", "r²SCAN puts Cu's and Ag's filled d levels too high, so such a compound's gap is typically 0.6 to 1.1 eV too narrow, and can close."], "caution": "Some of these results are doubtful; see the notes after them.", "structure": {"cell": {"a": 5.797, "c": 11.238}, "sites": [["Ag", "2a", 0, 0, 0], ["Mg", "4d", 0, 0.5, 0.25], ["In", "2b", 0, 0, 0.5], ["S", "8i", 0.2429, 0.2429, 0.3698]], "relaxed_in": "r²SCAN", "starting_structure": "a calculated one from the Alexandria database"}, "values": {"host_band_gap_eV": 2.82, "stable_charges": [2, 0], "further_charges_may_be_stable": true, "transition_levels": [{"charges": "+2/0", "above_valence_band_eV": 1.07, "below_conduction_band_eV": 1.75}], "formation_energy_with_fermi_level_at_valence_band_top_eV": {"+2": 0.23, "+1": 1.51, "0": 2.37}, "formation_energy_with_fermi_level_in_mid_gap_eV": 2.37, "growth_for_these_energies": {"favours_the_defect": "most", "chemical_potentials_from_elements_at_0_K_eV": {"S": -0.64}, "in_equilibrium_with": ["the phases into which the crystal would decompose, in its place", "elemental Ag", "solid MgS from the Materials Project", "solid AgInS₂ from the Materials Project", "solid MgIn₂S₄ from the Materials Project"]}, "opposite_growth": {"chemical_potentials_from_elements_at_0_K_eV": {"S": 0.0}, "in_equilibrium_with": ["the phases into which the crystal would decompose, in its place", "elemental S"], "adds_to_formation_energy_eV": 0.64}, "capture_of_a_carrier": {"charge_before": 2, "captures": "electron", "zero_phonon_line_eV": 1.54, "relaxation_energy_eV": 1.3, "mean_phonon_energy_meV": 11, "huang_rhys_factor": 114.0, "classical_barrier_to_nonradiative_capture_eV": 0.01, "emission_peak_if_radiative_eV": null, "emission_width_at_300_K_eV": null}}, "ground_state": {"method": "r²SCAN", "program": "our DFT code", "energy_above_hull_meV_per_atom": 15, "magnetic_order": "none"}, "notes_on_the_results": {"notes": ["Aligned by the mean electrostatic potential, HSE06's valence-band top lies 0.49 eV below r²SCAN's, and its conduction-band bottom 0.12 eV above r²SCAN's, whose gap is 2.21 eV with the supercell's settings. Unless it is said below, a deep level stays put while those edges move, so its depth changes by that edge's shift.", "The level (+2/0) takes more than one electron at once (negative U), and there the charge +1 lies 0.21 eV higher.", "At a charge of +2, its 2 nearest Mg (at first 2.45 Å away) move about 0.7 Å outwards, its nearest In (at first 2.47 Å away) moves about 0.75 Å outwards, and its nearest Ag (at first 2.57 Å away) moves about 0.6 Å outwards. At a charge of 0, its 2 nearest Mg (at first 2.45 Å away) move by under 0.05 Å on average, its nearest In (at first 2.47 Å away) moves about 0.55 Å inwards, and its nearest Ag (at first 2.57 Å away) moves about 0.85 Å inwards.", "These energies put the crystal 15 meV per atom above its competing phases of other formulas, which is within the functional's error, so it is taken as level with them, which narrows the chemical potentials' range or fixes them.", "At a charge of +2 the defect can capture an electron from the conduction-band bottom, which frees 1.54 eV. The atoms then move, by 10.5 amu^½ Å in mass-weighted distance, and give 1.30 eV to phonons, so the emission peaks at 0.25 eV. Of that relaxation, 0.12 eV is the correction for the cell's size, mostly for the ions' polarisation beyond it. The motion and its forces are only those within the cell. By the forces that set off that motion, the phonons' mean energy is 11 meV, and so the Huang–Rhys factor is 114. That makes the band 0.29 eV wide at half its height in the cold, and 0.61 eV at 300 K. The two states' parabolas cross 0.01 eV up, which is the classical barrier to capture without light. Any error in HSE06's gap passes into these energies. This capture is at the level (+2/+1), 1.27 eV above the valence-band top and 1.54 eV below the conduction-band bottom. That isn't among the levels above, since the state at a charge of +1 misses being stable by 0.21 eV where it comes nearest. In that state, with one unpaired electron and 47% of the atoms' spin on one In, its 2 nearest Mg (at first 2.45 Å away) move about 0.5 Å outwards, its nearest In (at first 2.47 Å away) moves about 0.2 Å inwards, and its nearest Ag (at first 2.57 Å away) moves about 0.55 Å outwards. Stiff modes rule the phonons' mean energy, so the Huang–Rhys factor is a lower bound. By these energies so much of what the capture frees goes to phonons that it would hardly give light, so its peak and width are only for information. In our tests in GaN, this method's emission peaks were 0.15 to 0.9 eV too low.", "No run was made at a negative charge, since the search stops where PBEsol shows no level of the defect's own for more electrons, so such a state isn't ruled out.", "HSE06 often makes so wide a gap too narrow, by a few tenths of an eV or, in the widest, by over 2 eV, so levels may lie further from one edge or both than is given, and one just inside the true gap may be missed. The edges' error also passes into the formation energies of charged states, and of those with a shallow or localised carrier."]}, "run_times": {"this_property": ["Our DFT code, r²SCAN single point (8 atoms, 75 k-points): 7 s on 4 vCPUs (AMD EPYC).", "Our DFT code, HSE06 single point (8 atoms, 75 k-points): 27 s on 16 vCPUs (AMD EPYC).", "Our DFT code, r²SCAN single point with band energies (8 atoms, 5×5×5 k-mesh, bands at 4 k-points): 8 s on 4 vCPUs (AMD EPYC).", "Our DFT code, r²SCAN DFPT Γ-point phonons, permittivity and Born charges with their ground state (8 atoms, 75 k-points, further k-points of its own for the field's response): 19 s on 16 vCPUs (AMD EPYC).", "pydefect, finite-size charge corrections, 8 runs: 2 to 3 s each on 4 vCPUs, summing to 21 s.", "Its runs, timed or not, include those on the perfect crystal, and any on an element, but not those behind its hull of competing phases."]}}